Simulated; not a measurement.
{"formula": "TiMnRhGa", "space_group": "I-4m2", "property": "magnetic ground state among collinear orders", "method": {"name": "r²SCAN", "program": "dft", "known_error": "On insulators without a U in our tests, it told rightly whether a magnet has a net moment or is an antiferromagnet in 124 of 135, missed measured ordered moments by 0.4 μB on average, and gave an order to 9 of 22 that really have none. Its competing phases and elements may have used any of our builds. Put on one zero, their energies agreed within 0.13 meV per atom in nine of ten, but about one magnetic run in fifty ended in another state."}, "notes": ["The moments are spins alone, and a site's is that within a sphere whose radius is about 0.4 of its atom's shortest bond."], "caution": "Some of these results are doubtful; see the notes after them.", "structure": {"cell": {"a": 4.423, "c": 5.845}, "sites": [["Ti", "2a", 0, 0, 0], ["Mn", "2c", 0, 0.5, 0.25], ["Rh", "2d", 0, 0.5, 0.75], ["Ga", "2b", 0, 0, 0.5]], "relaxed_in": "r²SCAN", "starting_structure": "a calculated one from the Open Quantum Materials Database"}, "values": {"magnetic_order": "antiferromagnetic", "kind_of_order_is_decided_in_this_method": true, "net_moment_μB_per_formula_unit": 0.0, "site_moments_μB": {"Mn": [3.64, -3.64]}, "list_of_orders": [{"order": "the ground state's order (spins opposed in 2/3 of the Mn–Mn pairs at 4.33 Å and 1/3 at 6.12 Å)", "energy_meV_per_magnetic_atom": -134}, {"order": "spins opposed in 2/3 of the Mn–Mn pairs at 4.33 Å and none at 6.12 Å", "energy_meV_per_magnetic_atom": -131}, {"order": "spins opposed in half of the Mn–Mn pairs at 4.33 Å and all at 6.12 Å", "energy_meV_per_magnetic_atom": -85}, {"order": "parallel spins on Mn with Ti opposed", "energy_meV_per_magnetic_atom": 0}]}, "ground_state": {"method": "r²SCAN", "program": "dft", "energy_above_hull_meV_per_atom": 28}, "notes_on_the_results": {"notes": ["By their coarse meshes of k-points, the list's energies can be several meV off.", "The crystal's relaxation began in space group F-43m with 4 atoms in the primitive cell, and didn't keep that symmetry.", "Spins are opposed in half of the Mn–Mn pairs at 4.28 Å and in all at 4.42 Å. The spins form (111) layers 1.4 Å apart, two up and two down. In the usual cubic axes of the undistorted crystal, they are (210) layers.", "This is the lowest state found from five collinear starts. The list's distances and energies, per Mn, are from rougher runs with fewer k-points, on the structure relaxed from parallel spins. With the two compared states relaxed and with the full k-points, this state lies 160 meV per Mn below the state whose large Mn spins are parallel.", "Calculated moments can open a gap as narrow as this crystal's in one that is really a metal, as r²SCAN's do in TaSe₂, though a real gap may also be wider."]}}